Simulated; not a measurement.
{"formula": "Cu2Fe5(PO4)6", "space_group": "P-1", "property": "band gap", "method": {"name": "HSE06, without phonons or spin–orbit coupling", "program": "dft", "known_error": "In our tests on 44 magnetic insulators of 3d metals, HSE06 missed the measured gap, mostly an edge of absorption, by 0.7 eV on average, and was usually too wide."}, "notes": ["Whether the gap is direct is judged in the zone of the magnetic cell, which is twice as large as the crystal's primitive cell and folds its bands.", "HSE06 can hold up moments and open a false gap in a compound that is really a metal, as many with one d electron or a mixed valence are.", "The remaining notes are on the crystal's structure and ground state.", "r²SCAN+U can choose the wrong magnetic order, or give one to a crystal that really has none."], "values": {"band_gap_eV": 1.61, "gap_type": "direct", "least_direct_gap_eV": 1.61, "sizes_of_the_largest_moments_within_atomic_spheres_μB": {"Fe": 4.01, "Cu": 0.78, "O": 0.12}}, "structure": {"cell": {"a": 6.272, "b": 7.966, "c": 9.339, "alpha": 105.63, "beta": 107.71, "gamma": 100.96}, "sites": [["Cu", "2i", 0.2561, 0.8056, 0.2671], ["Fe", "1a", 0, 0, 0], ["Fe", "2i", 0.0488, 0.7219, 0.5253], ["Fe", "2i", 0.3851, 0.4522, 0.1182], ["P", "2i", 0.0936, 0.5926, 0.8315], ["P", "2i", 0.2357, 0.1472, 0.7729], ["P", "2i", 0.4004, 0.2284, 0.3727], ["O", "2i", 0.0215, 0.1926, 0.669], ["O", "2i", 0.0679, 0.5501, 0.654], ["O", "2i", 0.1138, 0.7862, 0.9178], ["O", "2i", 0.1229, 0.5357, 0.1629], ["O", "2i", 0.2081, 0.9471, 0.7076], ["O", "2i", 0.2358, 0.1998, 0.946], ["O", "2i", 0.2482, 0.274, 0.4677], ["O", "2i", 0.2798, 0.0371, 0.2393], ["O", "2i", 0.3104, 0.5363, 0.9144], ["O", "2i", 0.3625, 0.759, 0.5062], ["O", "2i", 0.4394, 0.3637, 0.2871], ["O", "2i", 0.4663, 0.2603, 0.7731]], "relaxed_in": "r²SCAN+U (U = 2.5 eV on Fe)", "starting_structure": "a calculated one from the Materials Project"}, "ground_state": {"method": "r²SCAN+U", "program": "dft", "energy_above_hull_meV_per_atom": 0, "band_gap_eV": 0.57, "magnetic_order": "antiferromagnetic"}, "run_times": {"this_property": ["HSE06 single point with band energies (74 atoms, 6 k-points, bands at 3 k-points, spin-polarised): 2.0 min on 32 vCPUs (AMD EPYC)."]}}